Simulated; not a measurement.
{"formula": "Ce4C2Br5", "space_group": "Immm", "property": "magnetic moments under pressure", "method": {"name": "r²SCAN+rVV10, from cells of slightly less and more volume with the shape and atoms relaxed, at 0 K", "program": "dft", "known_error": "In our tests of r²SCAN on three strongly magnetic metals, the net moment's fall with pressure was within 12% of the measured one in two of them, but three times too small in YFe₂, and in 29 crystals whose d ln m/d ln V was 1 or more, another meta-GGA found no magnetic order in half, and typically differed by a factor of two in the rest."}, "notes": ["The remaining notes are on the crystal's structure and ground state.", "r²SCAN leaves the 4f electron of trivalent Ce at the Fermi level, which can make an insulator a metal. A partly filled 4f shell has several states in r²SCAN, and a calculation can end in one that is up to 0.1 eV per atom above the lowest.", "Without a U, r²SCAN+rVV10 can turn an insulating oxide or halide with moments into a metal.", "r²SCAN+rVV10 can give a metal moments that are too large, or that the real one lacks, and can choose the wrong order."], "caution": "Some of these results are doubtful; see the notes after them.", "structure": {"cell": {"a": 3.927, "b": 8.184, "c": 17.933}, "sites": [["Ce", "4g", 0, 0.2972, 0], ["Ce", "4i", 0, 0, 0.3327], ["C", "4i", 0, 0, 0.4603], ["Br", "2b", 0, 0.5, 0.5], ["Br", "8l", 0, 0.2181, 0.1656]], "relaxed_in": "r²SCAN+rVV10", "starting_structure": "a calculated one from the Materials Project"}, "values": {"log_moment_slope_with_log_volume": null, "hydrostatic_bulk_modulus_GPa": null}, "ground_state": {"method": "r²SCAN+rVV10", "program": "dft", "energy_above_hull_meV_per_atom": 0, "magnetic_order": "ferromagnetic", "kind_of_order_is_decided_in_this_method": false}, "notes_on_the_results": {"notes": ["Under pressure the cell's shape doesn't follow smoothly, so the numbers that follow may be far off, and don't count as results. With 2% less and more volume (steps of 0.02 in ln V), and the shape and atoms relaxed, in the same magnetic order, the pressure changes by +0.78 and −0.66 GPa, which is a bulk modulus of 36.1 GPa. Each 1% of volume changes a by 0.36%, b by 0.21% and c by 0.43%. The integral of the spin density's size, which is 0.44 μB per atom, changes by −0.20% when squeezed and by +0.10% when stretched, so d ln m/d ln V is 0.08. The net moment changes by −0.007 and +0.002 μB per formula unit.", "Its elastic constants didn't settle whether the structure is mechanically stable, and these results are for it with its symmetry kept.", "The remaining notes are on the crystal's structure and ground state.", "The magnetic order is undecided, since the lowest states are too close to rank with confidence."]}, "run_times": {"this_property": ["r²SCAN+rVV10 relaxation in a fixed cell, with its SCF unconverged, 11 runs (22 atoms, 180 k-points, spin-polarised): 16 to 19 min each on 16 vCPUs (AMD EPYC), summing to 3.3 h.", "r²SCAN+rVV10 relaxation in a fixed cell, 11 runs (22 atoms, 180 k-points, spin-polarised): from 34 min (3 steps) to 2.2 h (6 steps) on 32 vCPUs, summing to 17 h.", "Together these used 587 vCPU-hours."]}}